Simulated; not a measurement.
{"formula": "Tl3YU2Se6", "space_group": "C2/m", "property": "altermagnetism and spin splitting", "method": {"name": "r²SCAN+rVV10", "program": "dft", "known_error": "Its classing of a given order agreed with a second analysis for all 137 antiferromagnets in our tests, so it is as sure as the calculated order and structure."}, "notes": ["These values belong to the calculated collinear order, which may well not be the real one, and another order would have others.", "The values leave out spin–orbit coupling.", "The remaining notes are on the crystal's structure and ground state.", "A partly filled 5f shell has several states in r²SCAN, and a calculation can end in one that is up to 0.1 eV per atom above the lowest, with another gap and another ranking of the magnetic orders.", "The moments on uranium are the spins alone, without the orbital moment, which opposes the spin and is usually as large or larger. The real moments on uranium, and their order, may be quite different, or they may vanish.", "r²SCAN puts the filled 5f levels of uranium too high and the empty ones too low, so the real gap may be much wider than r²SCAN's.", "r²SCAN+rVV10 can choose the wrong magnetic order, or give one to a crystal that really has none."], "caution": "The crystal's structure or ground state is in some doubt; see the notes after the results.", "values": {"is_altermagnet": false, "largest_spin_moment_within_a_sphere_μB": 2.61}, "structure": {"cell": {"a": 7.299, "b": 12.633, "c": 8.08, "beta": 107.5}, "sites": [["Tl", "2a", 0, 0, 0], ["Tl", "4g", 0, 0.332, 0], ["Y", "2d", 0, 0.5, 0.5], ["U", "4h", 0, 0.1662, 0.5], ["Se", "4i", 0.2434, 0, 0.711], ["Se", "8j", 0.2331, 0.3364, 0.709]], "relaxed_in": "r²SCAN+rVV10", "starting_structure": "a calculated one from the Alexandria database"}, "ground_state": {"method": "r²SCAN+rVV10", "program": "dft", "energy_above_hull_meV_per_atom": 12, "magnetic_order": "antiferromagnetic"}, "notes_on_the_results": {"notes": ["In the calculated order, spins are parallel out to 4.20 Å, and opposed in half of the U–U pairs at 4.22 Å. The real crystal's pattern can be another.", "It isn't an altermagnet, since a translation takes one spin's atoms to the other's, which makes the two spins' bands the same at every k-point. None of the orders that were searched is one.", "The remaining notes are on the crystal's structure and ground state.", "The ground state's band edges weren't searched for again with spin–orbit coupling, so its gap with that may be too wide."]}}